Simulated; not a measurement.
{"formula": "Na2TiO2S", "space_group": "C2/c", "property": "relaxed structure and formation energy", "method": {"name": "r²SCAN", "program": "dft", "known_error": "On oxides and halides in our tests, it missed measured formation enthalpies by 0.07 eV per atom and volumes by 1% on average. Its competing phases and elements may have used any of our builds. Put on one zero, their energies agreed within 0.13 meV per atom in nine of ten, but about one magnetic run in fifty ended in another state."}, "notes": ["A learned potential took the relaxation's first steps, and DFT finished it. No distortion of lower symmetry was looked for, except any that an order of spins or orbitals brings, so the crystal may be unstable against one.", "The hull is built from a list of measured and predicted phases of these elements, in the same method. Most of those were relaxed by a learned potential and then loosely by DFT, which in a few left the potential's cell as it was.", "In our tests the cohesive energies of 22 transition metals missed by 0.4 eV per atom on average, and a compound carries its elements' errors in proportion.", "A label such as Na1 counts that element's sites, in the structure's order.", "Our list of phases has no other structure of this formula, so none was compared.", "In a wide-gap oxide of Ti, V, Nb, Ta, Mo or W, the gap in r²SCAN is typically 0 to 15% below the measured edge of absorption, by our tests."], "structure": {"cell": {"a": 5.745, "b": 13.24, "c": 5.394, "beta": 92.52}, "sites": [["Na", "4e", 0, 0.0674, 0.25], ["Na", "4e", 0, 0.7526, 0.25], ["Ti", "4e", 0, 0.4563, 0.25], ["O", "8f", 0.2135, 0.4915, 0.9953], ["S", "4e", 0, 0.282, 0.25]], "relaxed_in": "r²SCAN", "before_relaxation": {"source": "a calculated one, made by putting other elements into a structure from the Materials Project or the Crystallography Open Database and relaxing it with the learned potential PET-OMat", "space_group": "C2/c", "cell": {"a": 5.828, "b": 13.296, "c": 5.448, "beta": 92.77}, "sites": [["Na", "4e", 0, 0.0673, 0.25], ["Na", "4e", 0, 0.7509, 0.25], ["Ti", "4e", 0, 0.4562, 0.25], ["O", "8f", 0.2121, 0.4894, 0.9929], ["S", "4e", 0, 0.2818, 0.25]]}}, "values": {"formation_energy_eV_per_atom": -2.295, "energy_above_hull_meV_per_atom": 25, "cohesive_energy_eV_per_atom": 4.87, "band_gap_eV": 3.01, "gap_is_direct": true, "least_direct_gap_eV": 3.01, "density_g_per_cm3": 2.56, "volume_Å3_per_atom": 17.08, "magnetic_order": "none", "dimensions_of_bonding": 3, "is_polar": false, "nearest_neighbours_Å": {"Ti–O": 1.89, "Na–O": 2.29, "Ti–S": 2.31, "Na–S": 2.74}, "neighbours": {"Na1": "4 O (2 at 2.29 and 2 at 2.33 Å) and 1 S at 2.84 Å [distorted NaO₄S square pyramid]", "Na2": "4 S (2 at 2.74 and 2 at 2.90 Å) [NaS₄, with angles of 89, 94, 161 and 165°]", "Ti": "4 O (2 at 1.89 and 2 at 1.94 Å) and 1 S at 2.31 Å [TiO₄S square pyramid]", "O": "2 Ti at 1.89 and 1.94 Å (100° apart) and 2 Na at 2.29 and 2.33 Å", "S": "1 Ti at 2.31 Å and 5 Na (2 at 2.74, 1 at 2.84 and 2 at 2.90 Å)"}, "shortest_distances_of_other_pairs_Å": {"Ti–Ti": 2.93, "Na–Ti": 3.23, "Na–Na": 3.23}, "lowest_mixture_of_other_formulas": [{"formula": "Na4Ti5O12", "space_group": "P-3", "share_of_atoms": 0.5, "formation_energy_eV_per_atom": -2.984, "structure_is_from": "the Materials Project"}, {"formula": "Na2TiOS2", "space_group": "P2_1/c", "share_of_atoms": 0.286, "formation_energy_eV_per_atom": -1.941, "structure_is_from": "the Materials Project"}, {"formula": "Na2S", "space_group": "Fm-3m", "share_of_atoms": 0.214, "formation_energy_eV_per_atom": -1.274, "structure_is_from": "the Materials Project"}], "energy_above_that_mixture_meV_per_atom": 25}, "notes_on_the_results": {"notes": ["Through its 4 O and 1 S, Na1 shares edges with 2 Na and 2 Ti, and corners with 4 Na (Na–S–Na 80 to 82°) and 5 Ti. Through its 4 S, Na2 shares edges with 4 Na, and corners with 8 Na (Na–S–Na 80 to 165°) and 4 Ti. Through its 4 O and 1 S, Ti shares edges with 2 Na and 2 Ti, and corners with 9 Na.", "The formation energy is relative to bcc Na, ω-Ti (lower in r²SCAN than its usual form), O₂ molecules and orthorhombic S₈.", "No moments survive from a start with parallel spins.", "The band gap is direct, at Γ."]}, "run_times": {"relaxation_and_ground_state": ["r²SCAN single point, 2 runs (12 atoms): 16 s (200 k-points) and 17 s (48 k-points, spin-polarised) on 4 vCPUs (Intel Xeon).", "r²SCAN relaxation (12 atoms, 48 k-points, 7 steps): 47 s on 4 vCPUs (Intel Xeon).", "r²SCAN single point with band energies (12 atoms, 48 k-points, bands at 84 k-points): 6 s on 16 vCPUs (Intel Xeon).", "r²SCAN single point with band energies (12 atoms, 48 k-points, bands at 10 k-points): 15 s on 4 vCPUs (Intel Xeon).", "Together these used 7.9 vCPU-minutes."]}}